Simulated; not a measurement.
{"formula": "ScTiAl6", "space_group": "P-6m2", "property": "Bader charges", "method": {"name": "r²SCAN, with Bader's analysis of the density", "program": "our DFT code", "known_error": "In our tests on over 100 crystals, our DFT code's and VASP's mean charges of an element differed by 0.01 e in the median, and by about 0.3 e at most, in perchlorates, where our DFT code's match a calculation with all the electrons."}, "notes": ["A Bader charge is not an oxidation state: in a salt it's usually smaller, and in an alloy it also counts how the atoms share the space.", "Our own script averages the atoms' charges, and gives any maximum of the density on a bond between two like atoms of a non-metal or metalloid to those atoms.", "Electrons between the atoms, as in an electride, count as an atom's unless the density has a maximum there."], "caution": "The crystal's structure or ground state is in some doubt; see the notes after the results.", "values": {"mean_charges_e": {"Sc": 1.24, "Ti": 0.92, "Al": -0.36}, "mean_basin_volumes_Å3": {"Sc": 11.4, "Ti": 12.6, "Al": 17.8}}, "structure": {"cell": {"a": 5.672, "c": 4.688}, "sites": [["Sc", "1a", 0, 0, 0], ["Ti", "1d", "1/3", "2/3", 0.5], ["Al", "3j", 0.5003, 0.4997, 0], ["Al", "3k", 0.826, 0.174, 0.5]], "relaxed_in": "r²SCAN", "starting_structure": "a calculated one from the Open Quantum Materials Database"}, "ground_state": {"method": "r²SCAN", "program": "our DFT code", "energy_above_hull_meV_per_atom": 80, "magnetic_order": "none"}, "notes_on_the_results": {"notes": ["The remaining notes are on the crystal's structure and ground state.", "Another structure of this formula, one from Alexandria in space group P4/mmm, lies 64 meV per atom below the crystal."]}, "run_times": {"this_property": ["Our DFT code, r²SCAN single point with Bader charges (8 atoms, 891 k-points): 22 s on 4 vCPUs (Intel Xeon)."]}}